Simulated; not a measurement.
{"formula": "Tl2MgGeSe4", "space_group": "I-42m", "property": "electric field gradients and quadrupole couplings", "method": {"name": "r²SCAN+rVV10", "program": "dft", "known_error": "In our tests on 74 crystals, 83 quadrupole couplings of various elements lay typically 10% from the measured ones, and within 25% four times in five, though small ones can be far off."}, "notes": ["The gradients are for atoms at rest. Vzz is the tensor's principal value of largest size. A coupling is the size of eQVzz/h, for the isotope's tabulated quadrupole moment Q (Stone, IAEA, INDC(NDS)-0833, 2021).", "Spin–orbit coupling is left out, which can move the gradients at and beside Tl. In our tests it moved some heavy elements' by next to nothing, and Bi's in Bi₂Se₃ by over half.", "We haven't compared a gradient at Tl with measurement, so the known error doesn't cover it.", "The remaining notes are on the crystal's structure and ground state.", "Without spin–orbit coupling, a narrow gap in r²SCAN+rVV10 of a compound of Sb, Te, Hg or Tl can be too wide as well as too narrow.", "With spin–orbit coupling a gap in r²SCAN+rVV10 is usually too narrow, so it needn't be nearer the real one than the gap without."], "values": {"sites": {"Tl": {"Vzz_1e21_V_per_m2": -5.9, "asymmetry": 0.01}, "Mg": {"Vzz_1e21_V_per_m2": -0.94, "asymmetry": 0.0, "Vzz_axis": "along c", "isotope": "25Mg", "quadrupole_coupling_size_MHz": 4.54, "highest_NQR_line_MHz": 1.36}, "Ge": {"Vzz_1e21_V_per_m2": -0.54, "asymmetry": 0.0, "isotope": "73Ge", "quadrupole_coupling_size_MHz": 2.56, "highest_NQR_line_MHz": 0.426}, "Se": {"Vzz_1e21_V_per_m2": 30.3, "asymmetry": 0.0}}}, "structure": {"cell": {"a": 8.029, "c": 6.583}, "sites": [["Tl", "4c", 0, 0.5, 0], ["Mg", "2a", 0, 0, 0], ["Ge", "2b", 0, 0, 0.5], ["Se", "8i", 0.1642, 0.1642, 0.2754]], "relaxed_in": "r²SCAN+rVV10", "starting_structure": "a calculated one, made by putting other elements into a structure from the Materials Project or the Crystallography Open Database and relaxing it with the learned potential PET-OMat"}, "ground_state": {"method": "r²SCAN+rVV10", "program": "dft", "energy_above_hull_meV_per_atom": 0, "magnetic_order": "none"}, "run_times": {"this_property": ["r²SCAN+rVV10 single point with electric field gradients (8 atoms, 192 k-points): 46 s on 4 vCPUs (Intel Xeon)."]}}